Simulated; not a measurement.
{"formula": "Sr2VO4Cl", "space_group": "Pbcm", "property": "band gap under pressure", "method": {"name": "r²SCAN, from cells of slightly less and more volume with the shape and atoms relaxed, at 0 K", "program": "dft", "known_error": "In our tests of r²SCAN on nine mostly stiff crystals without moments, the gap's dE/d ln V was on average 1.0 eV from the measured one and its dE/dP 7 meV per GPa, though a soft crystal's error per GPa can be many times that."}, "notes": ["The remaining notes are on the crystal's structure and ground state.", "In our tests on thirteen oxides of pentavalent V, the gap in r²SCAN was from 13% narrower than the measured one to 30% wider, and more often wider."], "caution": "Some of these results are doubtful; see the notes after them.", "structure": {"cell": {"a": 6.554, "b": 7.505, "c": 11.493}, "sites": [["Sr", "4c", 0.1242, 0.25, 0], ["Sr", "4d", 0.364, 0.5335, 0.25], ["V", "4c", 0.6272, 0.25, 0], ["O", "8e", 0.2168, 0.5738, 0.0293], ["O", "8e", 0.4716, 0.2259, 0.619], ["Cl", "4d", 0.0121, 0.8118, 0.25]], "relaxed_in": "r²SCAN", "starting_structure": "a calculated one from the Materials Project"}, "values": {"gap_slope_with_pressure_meV_per_GPa": -11.2, "gap_slope_with_log_volume_eV": 0.61, "least_direct_gap_slope_with_log_volume_eV": 0.61, "hydrostatic_bulk_modulus_GPa": 54.8}, "ground_state": {"method": "r²SCAN", "program": "dft", "energy_above_hull_meV_per_atom": 0, "band_gap_eV": 4.18, "magnetic_order": "none"}, "notes_on_the_results": {"notes": ["With 2% less and more volume (steps of 0.02 in ln V), and the shape and atoms relaxed, the pressure changes by +1.13 and −1.06 GPa, which is a bulk modulus of 54.8 GPa. Each 1% of volume changes a by 0.41%, b by 0.22% and c by 0.38%.", "The r²SCAN gap changes by −10 meV when squeezed and by +14 meV when stretched, so dE/d ln V is 0.61 eV and dE/dP is −11.2 meV per GPa.", "The gap stays direct, so the least direct gap has nearly the same slope.", "A slope of under 1 eV in the volume is within the method's error, so even its sign is unsure."]}, "run_times": {"this_property": ["r²SCAN relaxation in a fixed cell, 6 runs (32 atoms, 90 k-points): from 22 s (1 step) to 51 s (5 steps) on 16 vCPUs (AMD EPYC), summing to 3.5 min.", "r²SCAN single point with band energies, 3 runs (32 atoms, 18 k-points, bands at 35 k-points): 18 to 20 s each on 16 vCPUs (AMD EPYC), summing to 58 s.", "Together these used 71 vCPU-minutes."]}}